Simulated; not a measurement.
{"formula": "AgFeV2O7", "space_group": "P-1", "property": "Raman spectrum", "method": {"name": "harmonic modes at Γ, from force constants by displacements in r²SCAN+U, and Raman tensors by perturbation theory in PBEsol, with Placzek's formula for a powder's areas at 532 nm and 300 K, off resonance", "program": "The DFT code, with our own scripts for the modes, their symmetries and their areas", "known_error": "In our tests on 11 magnets with a gap, ten of them with a U, half of 62 measured Raman lines were met within 1.2%, and nine in ten within 3.8%."}, "notes": ["Strongest means of largest area. Widths aren't calculated, and a narrow line may stand taller.", "At third order the DFT code takes a magnet only in a GGA without a U, whose gap is usually far too narrow, and the response may then be several times too large. So the lines' areas, the permittivity and any longitudinal frequency are unsettled, and nothing that rests on them counts as a value.", "Only a few kinds of bond are examined in naming a mode's motion, so it may also stretch others.", "Scattering by magnons is left out.", "The remaining notes are on the crystal's structure and ground state.", "In our tests on oxides, the gap in r²SCAN with a U missed measured ones by 0.5 eV on average, and was about as often too wide as too narrow.", "r²SCAN+U can choose the wrong magnetic order, or give one to a crystal that really has none."], "caution": "Some of these results are doubtful; see the notes after them.", "structure": {"cell": {"a": 5.617, "b": 7.456, "c": 7.65, "alpha": 64.89, "beta": 89.55, "gamma": 78.83}, "sites": [["Ag", "2i", 0.1682, 0.3363, 0.4601], ["Fe", "2i", 0.1756, 0.3182, 0.9756], ["V", "2i", 0.2975, 0.7817, 0.2467], ["V", "2i", 0.3053, 0.7767, 0.7127], ["O", "2i", 0.08, 0.6544, 0.2271], ["O", "2i", 0.1018, 0.635, 0.8605], ["O", "2i", 0.2087, 0.0156, 0.6609], ["O", "2i", 0.2238, 0.0241, 0.0899], ["O", "2i", 0.3215, 0.7516, 0.4894], ["O", "2i", 0.4114, 0.3013, 0.1749], ["O", "2i", 0.4287, 0.329, 0.794]], "relaxed_in": "r²SCAN+U (U = 2.5 eV on Fe and 1 eV on V)", "starting_structure": "a measured one from the Crystallography Open Database"}, "values": {"lines_allowed_by_symmetry": 33, "strongest_line_cm-1": null, "strongest_line_percent_of_area": null, "strongest_line_efficiency_1e-9_per_cm_per_sr": null, "total_efficiency_1e-9_per_cm_per_sr": null, "lines": [{"frequency_cm-1": 48, "symmetry": "Ag", "area_percent_of_strongest": null, "kinetic_energy_and_motion": "Ag 98%"}, {"frequency_cm-1": 66, "symmetry": "Ag", "area_percent_of_strongest": null, "kinetic_energy_and_motion": "Ag 83%"}, {"frequency_cm-1": 74, "symmetry": "Ag", "area_percent_of_strongest": null, "kinetic_energy_and_motion": "O 59%, V 26%"}, {"frequency_cm-1": 89, "symmetry": "Ag", "area_percent_of_strongest": null, "kinetic_energy_and_motion": "Ag 59%, O 22%"}, {"frequency_cm-1": 107, "symmetry": "Ag", "area_percent_of_strongest": null, "kinetic_energy_and_motion": "O 54%, V 27%"}, {"frequency_cm-1": 110, "symmetry": "Ag", "area_percent_of_strongest": null, "kinetic_energy_and_motion": "O 69%"}, {"frequency_cm-1": 124, "symmetry": "Ag", "area_percent_of_strongest": null, "kinetic_energy_and_motion": "O 60%, V 26%"}, {"frequency_cm-1": 131, "symmetry": "Ag", "area_percent_of_strongest": null, "kinetic_energy_and_motion": "O 69%, Fe 17%; turns V₂O₇ groups"}, {"frequency_cm-1": 155, "symmetry": "Ag", "area_percent_of_strongest": null, "kinetic_energy_and_motion": "O 76%; bends V₂O₇ groups"}, {"frequency_cm-1": 162, "symmetry": "Ag", "area_percent_of_strongest": null, "kinetic_energy_and_motion": "O 61%, V 26%"}, {"frequency_cm-1": 187, "symmetry": "Ag", "area_percent_of_strongest": null, "kinetic_energy_and_motion": "O 49%, Fe 39%"}, {"frequency_cm-1": 203, "symmetry": "Ag", "area_percent_of_strongest": null, "kinetic_energy_and_motion": "O 73%, Fe 17%; bends V₂O₇ groups"}, {"frequency_cm-1": 221, "symmetry": "Ag", "area_percent_of_strongest": null, "kinetic_energy_and_motion": "O 45%, V 32%"}, {"frequency_cm-1": 242, "symmetry": "Ag", "area_percent_of_strongest": null, "kinetic_energy_and_motion": "Fe 48%, O 46%"}, {"frequency_cm-1": 269, "symmetry": "Ag", "area_percent_of_strongest": null, "kinetic_energy_and_motion": "O 69%, V 18%; bends V₂O₇ groups"}, {"frequency_cm-1": 294, "symmetry": "Ag", "area_percent_of_strongest": null, "kinetic_energy_and_motion": "O 65%, V 19%; bends V₂O₇ groups"}, {"frequency_cm-1": 301, "symmetry": "Ag", "area_percent_of_strongest": null, "kinetic_energy_and_motion": "O 81%, V 15%; bends V₂O₇ groups"}, {"frequency_cm-1": 306, "symmetry": "Ag", "area_percent_of_strongest": null, "kinetic_energy_and_motion": "O 50%, Fe 33%, V 16%; bends V₂O₇ groups"}, {"frequency_cm-1": 319, "symmetry": "Ag", "area_percent_of_strongest": null, "kinetic_energy_and_motion": "O 74%; bends V₂O₇ groups"}, {"frequency_cm-1": 343, "symmetry": "Ag", "area_percent_of_strongest": null, "kinetic_energy_and_motion": "O 84%; bends V₂O₇ groups"}, {"frequency_cm-1": 354, "symmetry": "Ag", "area_percent_of_strongest": null, "kinetic_energy_and_motion": "O 84%; bends V₂O₇ groups"}, {"frequency_cm-1": 373, "symmetry": "Ag", "area_percent_of_strongest": null, "kinetic_energy_and_motion": "O 75%, V 22%; bends V₂O₇ groups"}, {"frequency_cm-1": 388, "symmetry": "Ag", "area_percent_of_strongest": null, "kinetic_energy_and_motion": "O 79%; bends V₂O₇ groups"}, {"frequency_cm-1": 398, "symmetry": "Ag", "area_percent_of_strongest": null, "kinetic_energy_and_motion": "O 94%; bends V₂O₇ groups"}, {"frequency_cm-1": 414, "symmetry": "Ag", "area_percent_of_strongest": null, "kinetic_energy_and_motion": "O 85%; bends V₂O₇ groups"}, {"frequency_cm-1": 488, "symmetry": "Ag", "area_percent_of_strongest": null, "kinetic_energy_and_motion": "V 65%, O 34%; stretches V–O symmetrically"}, {"frequency_cm-1": 694, "symmetry": "Ag", "area_percent_of_strongest": null, "kinetic_energy_and_motion": "O 73%, V 26%; stretches V–O"}, {"frequency_cm-1": 751, "symmetry": "Ag", "area_percent_of_strongest": null, "kinetic_energy_and_motion": "O 70%, V 30%; stretches V–O antisymmetrically"}, {"frequency_cm-1": 761, "symmetry": "Ag", "area_percent_of_strongest": null, "kinetic_energy_and_motion": "O 67%, V 33%; stretches V–O antisymmetrically"}, {"frequency_cm-1": 832, "symmetry": "Ag", "area_percent_of_strongest": null, "kinetic_energy_and_motion": "O 70%, V 30%; stretches V–O antisymmetrically"}, {"frequency_cm-1": 895, "symmetry": "Ag", "area_percent_of_strongest": null, "kinetic_energy_and_motion": "O 84%, V 15%; stretches V–O antisymmetrically"}, {"frequency_cm-1": 949, "symmetry": "Ag", "area_percent_of_strongest": null, "kinetic_energy_and_motion": "O 87%; stretches V–O"}, {"frequency_cm-1": 967, "symmetry": "Ag", "area_percent_of_strongest": null, "kinetic_energy_and_motion": "O 83%, V 16%; stretches V–O"}], "optical_modes_by_where_symmetry_allows_them": {"Raman": "33Ag", "infrared": "30Au"}, "mean_electronic_permittivity_in_PBEsol": null}, "ground_state": {"method": "r²SCAN+U", "program": "dft", "energy_above_hull_meV_per_atom": 0, "magnetic_order": "antiferromagnetic"}, "notes_on_the_results": {"notes": ["Its lines under 50 cm⁻¹ aren't counted among the strongest, in the shares or in the efficiencies. They lie close to the laser's own line, and their areas go nearly as the inverse square of an unsure frequency. As calculated, and in percent of the strongest line above 50 cm⁻¹, the area is 22 at 48 cm⁻¹.", "By the unsettled areas, the line of largest area above 50 cm⁻¹, at 832 cm⁻¹ and of symmetry Ag, has an efficiency of 4789 × 10⁻⁹ per cm and steradian, and 13% of the area of all the lines above 50 cm⁻¹. Together, they have 38110 × 10⁻⁹ per cm and steradian.", "The line at 949 cm⁻¹ is 78% as strong as the strongest, so the calculation's error could make them change places.", "In the vibration at 832 cm⁻¹, with the largest move of an atom taken as 0.1 Å, the first-order changes of length include −0.13 to +0.14 Å for V–O (1.63 to 1.80 Å long, and changing most at 1.66), −0.08 to +0.08 Å for Fe–O (1.95 to 2.09 Å long, and changing most at 1.97) and +0.02 to +0.03 Å for Ag–O (2.19 to 2.24 Å long).", "For the three strongest lines above 50 cm⁻¹ by the unsettled areas, the sites with at least 15% of the kinetic energy are: V1 (29%), O7 (28%) and O4 (23%) in the Ag line at 832 cm⁻¹; O4 (36%) and O3 (20%) in the Ag line at 949 cm⁻¹; O1 (33%), V1 (26%), O7 (15%) and O2 (15%) in the Ag line at 761 cm⁻¹. An element's sites are numbered in the structure's order.", "With a least direct gap of only 0.79 eV in PBEsol, the Raman strengths are rough, and in our test a gap of 1.2 eV gave ZnO the wrong strongest line. They grow fast as a gap narrows, so any error in the gap shows in them, and a laser of 2.33 eV that is near the real gap, or above it, gives other strengths, by resonance.", "A separate calculation of its harmonic spectrum, by frozen waves, found no imaginary mode at its own wavevectors."]}, "run_times": {"this_property": ["r²SCAN+U finite-difference Γ-point phonons with their ground state (44 atoms, 30 k-points, spin-polarised): 66 min on 16 vCPUs (AMD EPYC).", "PBEsol single point, 2 runs (44 atoms, spin-polarised): 18 s (18 k-points) and 71 s (72 k-points) on 16 vCPUs (Intel Xeon).", "PBEsol DFPT Raman tensors and χ⁽²⁾ with their ground state (44 atoms, 24 k-points, 192-point k-mesh for the field's response in a reduced basis, spin-polarised): 7.2 h on 32 vCPUs (Intel Xeon).", "PBEsol single point with band energies, 3 runs (44 atoms, 72 k-points, spin-polarised): from 57 s (bands at 15 k-points) to 2.7 min (bands at 156 k-points) on 16 vCPUs, summing to 4.8 min.", "Together these used 251 vCPU-hours."]}}